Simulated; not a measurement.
{"formula": "Sr3Rh2O7", "space_group": "I4/mmm", "property": "Bader charges", "method": {"name": "r²SCAN, with Bader's analysis of the density", "program": "our DFT code", "known_error": "In our tests on over 100 crystals, our DFT code's and VASP's mean charges of an element differed by 0.01 e in the median, and by about 0.3 e at most, in perchlorates, where our DFT code's match a calculation with all the electrons."}, "notes": ["Sites are numbered by element in the order of the structure's list, and are given only where an element's atoms differ by 0.05 e or more.", "A Bader charge is not an oxidation state: in a salt it's usually smaller, and in an alloy it also counts how the atoms share the space.", "Our own script averages the atoms' charges, and gives any maximum of the density on a bond between two like atoms of a non-metal or metalloid to those atoms.", "Electrons between the atoms, as in an electride, count as an atom's unless the density has a maximum there.", "The remaining notes are on the crystal's structure and ground state.", "Without a U, r²SCAN can turn an insulating oxide or halide with moments into a metal.", "r²SCAN can give a metal moments that are too large, or that the real one lacks, and can choose the wrong order."], "caution": "The crystal's structure or ground state is in some doubt; see the notes after the results.", "structure": {"cell": {"a": 3.902, "c": 20.579}, "sites": [["Sr", "2a", 0, 0, 0], ["Sr", "4e", 0, 0, 0.1846], ["Rh", "4e", 0, 0, 0.4007], ["O", "2b", 0, 0, 0.5], ["O", "4e", 0, 0, 0.3032], ["O", "8g", 0, 0.5, 0.0974]], "relaxed_in": "r²SCAN", "starting_structure": "a calculated one from the Alexandria database"}, "values": {"mean_charges_e": {"Sr": 1.62, "Rh": 1.64, "O": -1.16}, "charges_of_unlike_sites_e": {"O1": -1.19, "O2": -1.27, "O3": -1.1}, "mean_basin_volumes_Å3": {"Sr": 16.1, "Rh": 10.2, "O": 12.6}}, "ground_state": {"method": "r²SCAN", "program": "our DFT code", "energy_above_hull_meV_per_atom": 36, "magnetic_order": "ferromagnetic", "kind_of_order_is_decided_in_this_method": false}, "notes_on_the_results": {"notes": ["The remaining notes are on the crystal's structure and ground state.", "Another structure of this formula, one from the Materials Project in space group Ccce, lies 27 meV per atom below the crystal.", "The magnetic order is undecided, since the lowest states are too close to rank with confidence.", "The ground state leaves out spin–orbit coupling, which is strong on Rh, and can change or remove the moments, and with them the order and any gap."]}, "run_times": {"this_property": ["Our DFT code, r²SCAN single point with Bader charges (12 atoms, 784 k-points, spin-polarised): 22 s on 16 vCPUs (AMD EPYC)."]}}